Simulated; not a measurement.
{"material": "amorphous Ba₂Ga₂O₅ on GaN", "family": "amorphous insulators on GaN and silicon carbide", "design": {"channel": "GaN", "host": "Ga", "guest": "Ba", "share": 0.5, "nitrogen": 0}, "what": "one cell of amorphous Ba₂Ga₂O₅", "formula": "Ba24Ga24O60", "method": "Quenched from the melt with the learned potential PET-MAD, which also gave the vibrations, and relaxed with its cell in r²SCAN (our DFT code). The gap with vibrations is from one snapshot, so its difference from the gap at rest is noisy. A gap is at Γ. It passes over one filled level for every 20 anions, and up to as many empty ones that are spread over fewer than ten atoms. The optical permittivity is from r²SCAN in VASP.", "check_against_measurements": {"summary": "Barriers for holes were compared with 18 photoemission values from three groups, mostly of simple oxides on GaN. A change of insulator within one group's values was 0.63 eV off, against 1.03 eV for predicting no change, but among the metal oxides alone it was hardly better than predicting no change. Barriers for electrons failed the same check (1.6 eV off, no better than no change), and oxynitrides, the interface's own dipole and the other properties are unchecked.", "properties": {"barrier for holes": {"bar": "missed, with an error in a change of 0.63 eV, where 0.5 was allowed and predicting no change gives 1.03", "least_change_taken_as_resolved": "0.65 eV"}}, "failed": {"barrier for electrons": "an error in a change of 1.63 eV, against a bar of 0.50 and 1.60 for predicting no change"}}, "known_limit": "Against 12 measured cases on GaN and SiC, ten of this method's conduction edges were within about 0.8 eV, as often high as low. MgO's was about 3 eV too low, and that of an oxide of Al and Ti 1.5 eV too high. So a change in the barrier for electrons between insulators was no better than predicting none.", "caveats": ["By our own rule, a cell is partly crystallised if its cations' strongest Bragg peak is over half a perfect crystal's. Glassy ones have 0.15 to 0.4 of it, and some lie between.", "The hybrid's gaps of these glasses can miss those of real films by about 2 eV either way. Silica's is 9.9 eV against a measured 8.9 (Afanas'ev and Stesmans, 2000), and MgO's barriers on GaN are 2.3 eV for holes and 0.1 for electrons, against a measured 1.2 and 2.8 (Supardan and colleagues, 2019)."], "quench_ps": 13.8, "partly_crystallised": false, "density_g_cm3": 5.063, "optical_permittivity_zz": 3.238, "gap_ev": {"r2scan": 3.124, "hse06": 4.109, "dielectric_dependent_pbe0": 5.365, "dielectric_dependent_pbe0_with_vibrations": 5.187}, "cations": {"Ba": {"anions_around": 6.167, "median_bond_angstrom": 2.757}, "Ga": {"anions_around": 4.042, "median_bond_angstrom": 1.849}}, "largest_force_left_ev_angstrom": 0.045, "structure_from_learned_potential": {"lattice_angstrom": [[12.482, 0.0, 0.0], [0.0, 12.482, 0.0], [0.0, 0.0, 12.482]], "sites_fractional": [["Ga", 0.799, 0.8712, 0.9892], ["Ba", 0.8789, 0.1411, 0.7881], ["Ga", 0.3421, 0.0628, 0.9167], ["O", 0.4853, 0.0319, 0.8868], ["Ba", 0.1513, 0.3024, 0.8528], ["O", 0.0773, 0.7222, 0.7808], ["Ba", 0.8695, 0.6089, 0.4412], ["Ga", 0.9053, 0.3069, 0.565], ["O", 0.3623, 0.4315, 0.9643], ["O", 0.5952, 0.7672, 0.1552], ["O", 0.1631, 0.0967, 0.5697], ["Ga", 0.1569, 0.0508, 0.7074], ["O", 0.289, 0.0258, 0.7807], ["O", 0.9845, 0.2754, 0.4408], ["O", 0.6446, 0.5219, 0.1671], ["O", 0.8278, 0.1838, 0.5895], ["Ga", 0.1734, 0.6265, 0.839], ["Ga", 0.6225, 0.6471, 0.2389], ["Ba", 0.3169, 0.9935, 0.462], ["Ga", 0.1238, 0.801, 0.66], ["Ba", 0.0883, 0.9319, 0.9186], ["Ba", 0.6794, 0.6251, 0.9496], ["O", 0.2684, 0.6101, 0.5524], ["O", 0.4957, 0.3478, 0.34], ["Ga", 0.6728, 0.2495, 0.9921], ["O", 0.6806, 0.0471, 0.7661], ["O", 0.1769, 0.8004, 0.1058], ["Ba", 0.2022, 0.2054, 0.1958], ["Ba", 0.3834, 0.4923, 0.7139], ["O", 0.5498, 0.9663, 0.5849], ["O", 0.3312, 0.1908, 0.9901], ["O", 0.8416, 0.1411, 0.3238], ["O", 0.1436, 0.5904, 0.9863], ["O", 0.4701, 0.6976, 0.637], ["O", 0.8322, 0.5088, 0.8292], ["Ga", 0.9028, 0.2754, 0.318], ["O", 0.8842, 0.9661, 0.9159], ["Ba", 0.6522, 0.4511, 0.4368], ["O", 0.6475, 0.9438, 0.2963], ["Ba", 0.9651, 0.6747, 0.1042], ["Ga", 0.4047, 0.2978, 0.9128], ["O", 0.1067, 0.0326, 0.1134], ["O", 0.3169, 0.5977, 0.1138], ["Ga", 0.2228, 0.9458, 0.1287], ["O", 0.8458, 0.7383, 0.9472], ["Ga", 0.4626, 0.2895, 0.4735], ["Ba", 0.9496, 0.0476, 0.5015], ["O", 0.7001, 0.6393, 0.5586], ["O", 0.3137, 0.9613, 0.2422], ["O", 0.1803, 0.5017, 0.7692], ["O", 0.8289, 0.4335, 0.5619], ["Ba", 0.873, 0.8088, 0.7453], ["Ga", 0.6141, 0.6677, 0.6745], ["O", 0.0204, 0.5029, 0.2068], ["O", 0.3676, 0.3819, 0.5383], ["O", 0.0598, 0.9297, 0.6929], ["O", 0.6558, 0.8009, 0.7332], ["O", 0.2891, 0.7114, 0.8876], ["O", 0.5498, 0.3064, 0.9357], ["O", 0.752, 0.7093, 0.2947], ["Ga", 0.3493, 0.7329, 0.5623], ["Ba", 0.3463, 0.7488, 0.2584], ["Ga", 0.142, 0.633, 0.4805], ["O", 0.3124, 0.9496, 0.0072], ["Ba", 0.3591, 0.5048, 0.3834], ["Ba", 0.4801, 0.1439, 0.685], ["Ba", 0.6668, 0.1113, 0.4428], ["O", 0.6894, 0.3034, 0.1276], ["O", 0.8139, 0.3987, 0.3048], ["O", 0.2666, 0.8274, 0.6419], ["O", 0.1785, 0.6274, 0.3357], ["O", 0.0564, 0.5109, 0.4646], ["O", 0.2023, 0.3754, 0.3273], ["Ba", 0.8841, 0.0884, 0.129], ["Ga", 0.8615, 0.4167, 0.9365], ["Ba", 0.9833, 0.5195, 0.692], ["Ga", 0.0272, 0.3879, 0.1128], ["O", 0.1753, 0.3713, 0.0848], ["O", 0.653, 0.8877, 0.9649], ["O", 0.8295, 0.8768, 0.1366], ["Ga", 0.6695, 0.9375, 0.6636], ["O", 0.7944, 0.932, 0.586], ["O", 0.43, 0.1483, 0.4718], ["O", 0.0065, 0.3201, 0.6761], ["O", 0.0525, 0.7289, 0.549], ["O", 0.9922, 0.3636, 0.9714], ["Ba", 0.4215, 0.8445, 0.7927], ["Ba", 0.5961, 0.8002, 0.4569], ["Ba", 0.4949, 0.3861, 0.1426], ["Ga", 0.247, 0.6994, 0.0282], ["O", 0.8373, 0.4922, 0.064], ["O", 0.591, 0.562, 0.7725], ["O", 0.3845, 0.8016, 0.4408], ["O", 0.7807, 0.2942, 0.9017], ["O", 0.6774, 0.1045, 0.0129], ["O", 0.3627, 0.2901, 0.7751], ["Ba", 0.517, 0.9709, 0.1226], ["Ba", 0.6916, 0.3889, 0.7242], ["O", 0.0834, 0.1134, 0.8184], ["O", 0.989, 0.2684, 0.1929], ["Ba", 0.1712, 0.3051, 0.5332], ["Ga", 0.2498, 0.4864, 0.039], ["Ga", 0.7605, 0.4251, 0.1699], ["Ga", 0.6329, 0.0188, 0.9003], ["Ga", 0.7168, 0.8393, 0.2228], ["Ga", 0.1103, 0.4874, 0.3217], ["O", 0.5237, 0.6239, 0.3411], ["O", 0.5883, 0.2956, 0.557]]}, "structure_after_r2scan": {"lattice_angstrom": [[12.218, 0.238, 0.166], [0.238, 12.536, -0.045], [0.166, -0.045, 12.703]], "sites_fractional": [["Ga", 0.7965, 0.8703, 0.9937], ["Ba", 0.8683, 0.144, 0.8262], ["Ga", 0.3384, 0.0679, 0.9053], ["O", 0.4856, 0.042, 0.8684], ["Ba", 0.1332, 0.3076, 0.8536], ["O", 0.0697, 0.7353, 0.7772], ["Ba", 0.8784, 0.5814, 0.4214], ["Ga", 0.9269, 0.312, 0.5823], ["O", 0.3497, 0.4333, 0.955], ["O", 0.6029, 0.7535, 0.1389], ["O", 0.1645, 0.0966, 0.57], ["Ga", 0.1472, 0.0537, 0.7041], ["O", 0.2824, 0.0266, 0.7763], ["O", 0.9863, 0.2673, 0.4497], ["O", 0.6549, 0.5091, 0.1462], ["O", 0.8525, 0.2001, 0.6362], ["Ga", 0.1664, 0.6429, 0.8408], ["Ga", 0.6325, 0.6344, 0.2225], ["Ba", 0.3197, 0.986, 0.4646], ["Ga", 0.1142, 0.8073, 0.6541], ["Ba", 0.0983, 0.9342, 0.9161], ["Ba", 0.6889, 0.6101, 0.9413], ["O", 0.2543, 0.6176, 0.5695], ["O", 0.5, 0.3553, 0.3511], ["Ga", 0.6563, 0.245, 0.0212], ["O", 0.7003, 0.0193, 0.7581], ["O", 0.1783, 0.8133, 0.1049], ["Ba", 0.2075, 0.2196, 0.165], ["Ba", 0.3879, 0.495, 0.7353], ["O", 0.5148, 0.9583, 0.5978], ["O", 0.3071, 0.2041, 0.9508], ["O", 0.8452, 0.1406, 0.3318], ["O", 0.1327, 0.6129, 0.9871], ["O", 0.4621, 0.6852, 0.6419], ["O", 0.8523, 0.4868, 0.8416], ["Ga", 0.9068, 0.2721, 0.3297], ["O", 0.8897, 0.9585, 0.9228], ["Ba", 0.6588, 0.4348, 0.4514], ["O", 0.627, 0.9297, 0.2863], ["Ba", 0.9611, 0.6829, 0.1121], ["Ga", 0.4202, 0.3006, 0.9299], ["O", 0.1106, 0.0459, 0.113], ["O", 0.3116, 0.5996, 0.1036], ["Ga", 0.2269, 0.9536, 0.1285], ["O", 0.844, 0.7351, 0.95], ["Ga", 0.4644, 0.2854, 0.4733], ["Ba", 0.9418, 0.0574, 0.5157], ["O", 0.6858, 0.6255, 0.5377], ["O", 0.3234, 0.9581, 0.2349], ["O", 0.1784, 0.5108, 0.7887], ["O", 0.8395, 0.434, 0.5681], ["Ba", 0.8623, 0.829, 0.7573], ["Ga", 0.6149, 0.6598, 0.6625], ["O", 0.022, 0.5135, 0.2188], ["O", 0.3801, 0.3783, 0.5618], ["O", 0.0464, 0.9378, 0.6884], ["O", 0.6576, 0.7963, 0.7045], ["O", 0.2834, 0.7261, 0.8856], ["O", 0.5092, 0.2741, 0.0432], ["O", 0.7571, 0.6996, 0.2804], ["Ga", 0.3436, 0.7328, 0.5684], ["Ba", 0.3511, 0.7469, 0.2537], ["Ga", 0.1393, 0.6386, 0.4805], ["O", 0.3177, 0.9642, 0.0049], ["Ba", 0.3714, 0.5192, 0.4197], ["Ba", 0.4604, 0.1507, 0.6765], ["Ba", 0.6593, 0.095, 0.4154], ["O", 0.7292, 0.2718, 0.1425], ["O", 0.8153, 0.3982, 0.3117], ["O", 0.2593, 0.8374, 0.638], ["O", 0.1905, 0.6406, 0.3404], ["O", 0.0758, 0.5084, 0.4543], ["O", 0.2441, 0.4003, 0.2977], ["Ba", 0.8913, 0.102, 0.1297], ["Ga", 0.8576, 0.3904, 0.9452], ["Ba", 0.9873, 0.531, 0.6926], ["Ga", 0.0042, 0.3939, 0.1219], ["O", 0.1462, 0.3892, 0.0631], ["O", 0.6503, 0.8879, 0.956], ["O", 0.825, 0.881, 0.1363], ["Ga", 0.6545, 0.9369, 0.6448], ["O", 0.7548, 0.9487, 0.5374], ["O", 0.398, 0.16, 0.4632], ["O", 0.0468, 0.3405, 0.6635], ["O", 0.0432, 0.7344, 0.5479], ["O", 0.9645, 0.2938, 0.9814], ["Ba", 0.4255, 0.8511, 0.7799], ["Ba", 0.5977, 0.7906, 0.4493], ["Ba", 0.4577, 0.4267, 0.1732], ["Ga", 0.246, 0.7088, 0.026], ["O", 0.8685, 0.4628, 0.0802], ["O", 0.605, 0.5616, 0.7661], ["O", 0.3837, 0.7818, 0.4406], ["O", 0.7285, 0.3205, 0.9184], ["O", 0.6862, 0.1026, 0.9933], ["O", 0.4828, 0.3103, 0.8006], ["Ba", 0.5144, 0.9726, 0.1126], ["Ba", 0.6878, 0.3692, 0.7237], ["O", 0.0748, 0.1158, 0.8175], ["O", 0.9996, 0.2758, 0.2095], ["Ba", 0.1867, 0.2967, 0.5079], ["Ga", 0.2336, 0.4968, 0.0269], ["Ga", 0.7635, 0.4071, 0.1761], ["Ga", 0.6331, 0.0172, 0.8883], ["Ga", 0.7111, 0.8297, 0.2142], ["Ga", 0.1345, 0.5017, 0.3095], ["O", 0.5245, 0.6095, 0.3169], ["O", 0.5952, 0.2625, 0.5449]]}, "run_times": ["r²SCAN and HSE06 on the channel's crystal in our DFT code (4 atoms): 11 s on 16 vCPUs (Intel Xeon).", "melt, quench and vibrations of the glass with PET-MAD, 6 runs (108 atoms): 1,733 to 1,853 s each on 4 vCPUs (AMD EPYC).", "r²SCAN relaxation of the glass in our DFT code, 6 runs (108 atoms): 305 to 753 s each on 16 vCPUs (AMD EPYC, Intel Xeon).", "levels of the glass in our DFT code, once with HSE06 and twice with dielectric-dependent PBE0, 6 runs (108 atoms): 420 to 962 s each on 16 vCPUs (AMD EPYC, Intel Xeon).", "melt and quench of the insulator on the channel with PET-MAD, 10 runs (285 atoms): 1,143 to 1,319 s each on 16 vCPUs (AMD EPYC).", "r²SCAN relaxation of the stack in our DFT code, 10 runs (375 atoms): 440 to 1,675 s each on 16 vCPUs (Intel Xeon)."]}